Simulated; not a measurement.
{"series": "Knocking Ru, kicked with any ligands of its own, off bare Ru(0001), along the normal, after a modification (9 in the cell, or 11.9 per nm²)", "what_changes": "the modifier, and with it the site", "about": "These values are gathered from the members' own records, and the series may have further members that aren't given here. A pair of members is compared in the methods that have both. The methods disagree on it if two put it in opposite orders, each by more than any stated margin, and it's otherwise too close to tell if one is within that margin. Signs are counted likewise. A percentage is null where the mean size is within the margin. Agreement between methods doesn't show that they're right.", "quantities": [{"quantity": "the least kick that takes it off, in eV", "methods_and_checks": ["Molecular dynamics in r²SCAN in VASP, on few k-points, with each threshold found to within 3%. Where surfaces are compared, each has one site, chosen for its few bonds to the host, and beside a foreign atom if any is. It needn't be the easiest site. A group's atoms all get the same velocity, and the threshold for a recoil of just one of them could be quite different. A sample was searched again in other functionals. Three thresholds in r²SCAN were checked against electron-beam damage. A threshold's largest part is the energy to free an atom, which was checked by 24 elements' cohesive energies, without zero-point or spin–orbit terms. In r²SCAN those are a mean of 0.36 eV (6%) off, and the differences between elements 0.51 eV (25%), of which 94% have the right sign. The three thresholds meet the marks that were set beforehand, but those differences miss theirs, of 20%, so a comparison between elemental solids is rough."], "members": [{"member": "added Cl: RuCl from atom 33, with 9 bonds to Ru", "note": "RuCl₂ leaves.", "r²SCAN": 6.51}, {"member": "added O: Ru from atom 32, with 12 bonds to O and Ru", "note": "It probably has to squeeze past another atom. Its own record lists doubts.", "r²SCAN": 9.91, "PBEsol": 11.7, "RPBE": 9.69}]}, {"quantity": "the frozen removal energy, in eV", "methods_and_checks": ["In VASP, on few k-points. The energy to take the kicked atoms far away with every atom frozen, theirs and the slab's, as single points on the r²SCAN structure. The slab and the free atoms are each neutral, and each the lowest that a few starting spins led to. The other methods start from r²SCAN's electronic states, and only rVV10 has long-range dispersion. Nothing relaxes, so it's more than a desorption energy. It can't be measured."], "members": [{"member": "added Cl: RuCl from atom 33, with 9 bonds to Ru", "r²SCAN": 6.49, "r²SCAN+rVV10": 7.19, "PBEsol": 8.15, "RPBE": 5.38}, {"member": "added O: Ru from atom 32, with 12 bonds to O and Ru", "note": "Its own record lists doubts.", "r²SCAN": 9.67, "r²SCAN+rVV10": 10.12, "PBEsol": 11.28, "RPBE": 8.54}], "agreement": {"margin": 0.1, "all methods": {"on_each_member's_sign": {"agree": 2, "disagree": 0}, "on_each_pair's_order": {"agree": 1, "disagree": 0}}, "r²SCAN+rVV10 against r²SCAN": {"on_each_member's_sign": {"agree": 2, "disagree": 0}, "on_each_pair's_order": {"agree": 1, "disagree": 0}, "mean_difference": 0.575, "mean_absolute_difference_as_percent_of_the_mean_size": 7.1, "mean_absolute_difference_in_changes_between_members_as_percent_of_their_mean_size": 7.9}, "PBEsol against r²SCAN": {"on_each_member's_sign": {"agree": 2, "disagree": 0}, "on_each_pair's_order": {"agree": 1, "disagree": 0}, "mean_difference": 1.63, "mean_absolute_difference_as_percent_of_the_mean_size": 20.2, "mean_absolute_difference_in_changes_between_members_as_percent_of_their_mean_size": 1.6}, "RPBE against r²SCAN": {"on_each_member's_sign": {"agree": 2, "disagree": 0}, "on_each_pair's_order": {"agree": 1, "disagree": 0}, "mean_difference": -1.12, "mean_absolute_difference_as_percent_of_the_mean_size": 13.9, "mean_absolute_difference_in_changes_between_members_as_percent_of_their_mean_size": 0.6}}}]}